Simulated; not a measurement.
{"fragment": "SiHCl3", "formula": "SiHCl3", "covered_by": "CH2CHCH2*, 4 in the cell, or 2.5 a nm²", "face": "IrSi(011)", "about": "Part of a network of reactions for the thermal atomic layer deposition of IrSi on itself. The slab was cut from the crystal at rev-vdW-DF2's lattice (a = 5.556, b = 3.295, c = 6.265 Å), and is 7.4 Å thick, with its lowest 50% of atoms held and Si outermost. In rev-vdW-DF2 it had the lowest surface energy, by only 1 to 3%, of 38 endings of 9 low-index faces that aren't polar, each in its smallest cell, at chemical potentials midway between those of the film's equilibria with its two neighbouring solids. In rev-vdW-DF2's tests of this slab with Cl, CO and an adatom, a finer k-mesh than the energies' moved an energy of adsorption by up to 0.03 eV (1.6%), and more held layers by 0.07 eV (4.1%), where the percentages are of those energies' mean size.", "method": "Plane-wave PAW DFT in our DFT code. rev-vdW-DF2 made the structures and vibrations, from starts that learned potentials proposed, and r²SCAN+rVV10, optB88-vdW and RPBE are single points on those structures. optB88-vdW is close kin to rev-vdW-DF2, so their agreement shows little. RPBE has no dispersion, so it binds large fragments too weakly, to the slab and to each other. A star marks what is adsorbed. Energies are electronic, with no zero-point energy unless they say so. PET-MAD ran with D3 dispersion. The slab is Ir48Si48, with its lowest 48 atoms held, in a cell of 1.57 nm² by 27.5 Å, with a dipole correction. Its k-mesh is 2×2 shifted for structures and 2×2 shifted for energies, which are extrapolated from a Gaussian smearing of 0.2 eV. Each energy had a search for lower electronic states. rev-vdW-DF2's also tested for a magnet, and the other methods have spin only where it found one. In a bond or a structure the slab's atoms are marked (s) and the layer's (l), and z is from the slab's highest atom under the layer alone. Atoms count as bonded within 1.22 times the sum of their covalent radii plus 0.1 Å, and hollows of different stacking aren't told apart. Wavenumbers are with the slab held still, so by the reduced mass the stretch of a bond to one of its atoms is too low, by up to about half where that atom is much the lighter. The layer is held still too, so the stretch of a heavy atom's bond to one of its light atoms can be several times too low. The layer's copies are spectators, and whatever the equation names is added to them. Every structure has that same count, which stay whole on the slab but are arranged anew, and its energy is taken against the layer alone, as its own search arranged it, which needn't be the lowest way. What is added can squeeze the spectators into the rest of a small cell, which can cost more than on a wide face at this coverage. Only a metal atom that is added, bare or in a complex, may bond to spectators, and not if one of its ligands is their like. Any other bond to one counts as another species, and so as another step. Whether such a layer would form, or last at a process's temperature, isn't tested here.", "the_layer_alone_in_rev-vdW-DF2": {"copies_by_their_bonds": {"C to 1 Ir; C to 1 Si (×2)": 4}}, "known_errors": ["Against 9 binding energies of H, O and small molecules on Ru, Rh and Ir, derived from measurements, the mean absolute error was 0.33 eV (29% of the mean size) in rev-vdW-DF2, 0.49 (43%) in r²SCAN+rVV10, 0.33 (29%) in optB88-vdW and 0.29 (25%) in RPBE. In rev-vdW-DF2, all of them were too strong. RPBE's error is mostly that of NH₃ and two alkanes, which it binds too weakly or not at all. In rev-vdW-DF2, 7 differences between them of over 0.2 eV (0.61 on average) were 25% off, and 100% had the right sign. So rev-vdW-DF2 missed our pass mark (0.2 eV and 25%, with differences under 50% off and 85% right in sign). Trends between faces are barely tested. No measured case had a halogen, a precursor or a large ligand, or was on Mo or a compound.", "That check is of clean faces. Among spectators only two values were checked, water's binding among O on Ru and CO's barrier to burning among O on Rh (with 0.44 of a layer, against the measured 0.5), and the mean absolute error was 0.18 eV (20% of the mean size) in rev-vdW-DF2, 0.33 (37%) in r²SCAN+rVV10, 0.18 (21%) in optB88-vdW and 0.27 (30%) in RPBE. These are too few for a pass.", "A lower arrangement may exist. A fragment that is no step's reactant has seldom had such a start.", "Of 161 random states and tops on covered faces, a search twice as long from another seed found one lower by over 0.1 eV for 29 (18%), by 1.12 eV at most, and only a higher one for 25. It found one for 1 of the 2 that had none.", "In 14 random cases with no spin in the narrower cells, VASP's r²SCAN+rVV10 gave the saddles' heights over their two ends within 0.008 eV of this program's on average (1.0% of their mean size), and 0.04 eV at worst."], "search": "The learned potential PET-MAD relaxed 56 starts, and then 32 changes to the lowest. The starts brought the free molecule down onto the layer or into a hole in it, or took its poses from the clean face, so a lower form may lie behind a barrier. Another learned potential relaxed the lowest again. DFT relaxed 3 of the proposed structures.", "reaction": "SiHCl3(g) → SiHCl3*", "its_energy_eV": {"covered": {"rev-vdW-DF2": -0.38, "r²SCAN+rVV10": -0.42, "optB88-vdW": -0.52, "RPBE": 0.25, "range": "0.77 eV, 196% of their mean size (0.14 eV without RPBE)", "signs": "differ, but only by RPBE's"}, "clean": {"rev-vdW-DF2": -0.47, "r²SCAN+rVV10": -0.54, "optB88-vdW": -0.55, "RPBE": 0.25}}, "rise_from_the_clean_face_eV": {"rev-vdW-DF2": 0.09, "r²SCAN+rVV10": 0.13, "optB88-vdW": 0.03, "RPBE": 0.0, "range": "0.13 eV, of values near zero (0.10 eV without RPBE)", "signs": "too near zero to tell"}, "in_rev-vdW-DF2": {"bonded": "it lies clear of the slab", "bonded_on_the_clean_face": "no bond to the slab", "bonds_to_the_slab_Å": "none, and the nearest contact is 3.20 Å", "own_bonds_Å": {"Cl1–Si2": 2.05, "Si2–H3": 1.48, "Si2–Cl4": 2.05, "Si2–Cl5": 2.05}, "bader_charge_e": -0.02, "bader_charges_e": {"Cl1": -0.73, "Si2": 2.79, "H3": -0.61, "Cl4": -0.73, "Cl5": -0.73}, "work_function_eV": {"the_layer_alone": 4.29, "with_it": 4.49}, "wavenumbers_cm-1": "12 30 34 37 47 49 163 169 236 461 559 564 773 790 2184", "to_the_nearest_spectators_Å": ["Cl4–H(l) 2.94", "Si2–H(l) 2.95", "Cl1–H(l) 2.99"], "structure_Å": "Cl1 0.00 0.00 4.75; Si2 1.74 -0.57 3.83; H3 1.59 -0.54 2.35; Cl4 2.20 -2.48 4.41; Cl5 3.23 0.71 4.41; H(l) 3.54 -3.88 2.19; H(l) 1.14 2.02 2.55; H(l) -1.21 -0.85 2.15"}, "run_times": ["a search for a fragment's layers with the learned potential PET-MAD (208 atoms): 10,047 s on 16 vCPUs (AMD EPYC).", "anneals by molecular dynamics, and relaxations with a learned potential, and not DFT (128 atoms): 137 s on one shared H100.", "relaxations with a learned potential, and not DFT, 2 runs (128 to 133 atoms): 2 s each on one shared H100.", "rev-vdW-DF2 relaxation of a slab in our DFT code, 7 runs (128 to 133 atoms): 119 to 862 s each on 16 vCPUs (AMD EPYC, Intel Xeon).", "rev-vdW-DF2 single point on a slab in our DFT code, with a search for lower electronic states, 4 runs (128 to 133 atoms): 56 to 1,121 s each on 16 vCPUs (AMD EPYC, Intel Xeon).", "a search for a fragment's poses with the learned potential PET-MAD (101 atoms): 462 s on 16 vCPUs (AMD EPYC).", "a search for a fragment's poses among spectators with the learned potential PET-MAD (133 atoms): 384 s on 16 vCPUs (AMD EPYC).", "r²SCAN+rVV10 single point on a slab in our DFT code, with a search for lower electronic states, 2 runs (128 to 133 atoms): 197 to 270 s each on 16 vCPUs (AMD EPYC, Intel Xeon).", "optB88-vdW single point on a slab in our DFT code, with a search for lower electronic states, 2 runs (128 to 133 atoms): 45 to 54 s each on 16 vCPUs (AMD EPYC).", "RPBE single point on a slab in our DFT code, with a search for lower electronic states, 2 runs (128 to 133 atoms): 26 to 44 s each on 16 vCPUs (AMD EPYC, Intel Xeon).", "rev-vdW-DF2 force constants of an adsorbate by finite differences in our DFT code (133 atoms): 714 s on 16 vCPUs (AMD EPYC)."]}